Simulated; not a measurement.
{"formula": "Ba2ScMoO6", "space_group": "I4/mmm", "property": "altermagnetism and spin splitting", "method": {"name": "r²SCAN+U (U = 2.7 eV on Mo)", "program": "dft", "known_error": "Its classing of a given order agreed with a second analysis for all 137 antiferromagnets in our tests, so it is as sure as the calculated order and structure."}, "notes": ["These values belong to the calculated collinear order, which may well not be the real one, and another order would have others.", "In the calculated order, spins are opposed in half of the Mo–Mo pairs at 5.78 Å and in 3/4 at 5.84 Å. The real crystal's pattern can be another.", "The remaining notes are on the crystal's structure and ground state.", "The gap in r²SCAN+U may be too narrow, but a U on Mo or W can also open a gap in a crystal that is really a metal.", "r²SCAN+U can choose the wrong magnetic order, or give one to a crystal that really has none.", "A U can give moments to a compound with one d electron that really has none, as it does the metal SrVO₃, and VO₂, whose ions really pair.", "With a U, an order of the d orbitals can distort a crystal far more than it really does."], "caution": "The crystal's structure or ground state is in some doubt; see the notes after the results.", "values": {"is_altermagnet": false, "largest_spin_moment_within_a_sphere_μB": 0.51}, "structure": {"cell": {"a": 5.835, "c": 8.093}, "sites": [["Ba", "4d", 0, 0.5, 0.25], ["Sc", "2a", 0, 0, 0], ["Mo", "2b", 0, 0, 0.5], ["O", "4e", 0, 0, 0.264], ["O", "8h", 0.2548, 0.2548, 0]], "relaxed_in": "r²SCAN+U (U = 2.7 eV on Mo)", "starting_structure": "a calculated one from the Open Quantum Materials Database"}, "ground_state": {"method": "r²SCAN+U", "program": "dft", "energy_above_hull_meV_per_atom": 0, "magnetic_order": "antiferromagnetic"}, "notes_on_the_results": {"notes": ["It isn't an altermagnet, since a translation takes one spin's atoms to the other's, which makes the two spins' bands the same at every k-point. None of the orders that were searched is one.", "The remaining notes are on the crystal's structure and ground state.", "The crystal's relaxation began in space group Fm-3m with 10 atoms in the primitive cell, and didn't keep that symmetry.", "Against the structure on which the magnetic orders were first compared, the lowest one's relaxation strains the crystal by up to 1.4% and shifts atoms by up to 0.05 Å."]}}